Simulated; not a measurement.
{"material": "amorphous SiO₂/largely crystalline HfO₂ with an oxide layer of 75% B and 25% Zr", "family": "dipole layers between amorphous silica and largely crystalline hafnia", "design": {"dopant": "B", "codopant": "Zr", "share": 25}, "added_cations_1e14_per_cm2": {"B": 5.44, "Zr": 1.81}, "method": "Learned potentials made this structure. NEP89 quenched the two films, and PET-MAD relaxed them, and then, with every mass set to 25 u, melted the middle of the stack at 5000 K, held it at 3200 K for 4.5 ps, cooled it to 1400 K in 9 ps and then to 100 K, and relaxed it. r²SCAN at 500 eV (PAW, Γ point, dipole correction) then relaxed it for up to 12 steps, towards 0.12 eV/Å. Atoms tagged 0 stayed where the potentials put them, and those tagged 2 moved as one body. The undoped stacks' and crystalline oxides' values were calculated beforehand in the DFT code, with the same PAW files. A threshold shift is the vacuum step of a blank, which is the same stack with a layer of HfO₂, less this stack's.", "check_against_measurements": "This method missed its check: for six elements, differences between mean shifts were 0.32 V off, where 0.25 was allowed and predicting no change gives 0.44. That supports a large change's direction, and not its size. The other quantities are unchecked. No measured shift was compared for B. No measured shift was compared for Zr.", "limits": "There is no silicon channel, gate metal or fixed charge, and the layer was put at the interface by hand. The potentials have no explicit long-range electrostatics. PET-MAD's energies favour large dipoles more than r²SCAN's do, so it probably exaggerates differences between layers. The slab's free faces can set its gap. The melt's height is fixed by an assumed volume for each oxide, which the added thickness mostly repeats.", "note": "This is one small glass. Its step scatters from glass to glass by 0.6 to 1.2 V, depending on the layer, so only the mean of many is a prediction. A state's shares are as the DFT code divides it among the atoms, and another division would give other shares.", "zero_of_the_shifts": "The blank only adds HfO₂ to HfO₂, which should shift nothing, yet its vacuum step lies 0.26 ± 0.05 V from that of the stack with no layer, for an unknown cause. So the zero of these shifts is unsure by about that much, and those from the blank were mostly more negative than the measured ones. This layer's mean shift is negative from the blank and positive from the stack with no layer, so the calculation doesn't show which way it moves a threshold.", "threshold_shift_of_all_cells_V": {"mean": -0.006, "standard_error": 0.083, "cells": 126, "mean_from_the_stack_with_no_layer": 0.252}, "r2SCAN": {"vacuum_step_hafnia_less_silica_eV": -1.149, "slab_gap_eV": 4.528, "highest_filled_state_shares": {"Si": 0.0, "O": 0.95, "Hf": 0.03, "B": 0.01, "Zr": 0.01}, "lowest_empty_state_shares": {"Si": 0.0, "O": 0.4, "Hf": 0.6, "B": 0.0, "Zr": 0.0}, "threshold_shift_V": -0.457, "largest_force_left_eV_per_angstrom": 0.099, "dopants": {"B": {"effective_coordination_number": 2.97, "oxygen_bond_angstrom": 1.368, "share_of_its_oxygens_on_Si": 0.56, "share_of_its_oxygens_on_Hf": 0.33}, "Zr": {"effective_coordination_number": 4.31, "oxygen_bond_angstrom": 2.028, "share_of_its_oxygens_on_Si": 0.0, "share_of_its_oxygens_on_Hf": 0.7}}, "Si_O_Si_bridges": 42, "oxygens_on_one_Si": 12, "O_O_bonds": 0}, "structure_from_the_learned_potentials": {"cell_angstrom": [10.5, 10.5, 29.0], "elements": "Si Si O O Si O O Si O Si Si Si O O O O Si Si O O O O Si O O O O O Si O Si O O O O O Si O Si O Si O O O O O O O O O Si O Si Si Si Si O Si O O O O O Si Si O O O O O O Si O Hf O Hf O O O O O O O O O Hf O Hf Hf O O O O O O Hf Hf O Hf Hf O O O O O O Hf Hf O Hf Hf Hf O O Hf O Hf O O Hf O Hf O O Hf Hf O Hf O O O O O O Hf O O O O Hf O Hf O O B O O O O O Zr O O B O B B Zr O B O O O B O", "tags": "011000010001101000101101010110100101011010111000000101110001111011010101222121111121211212211212111121122221112122212222222212112221112211221111111111111111111111111", "positions_angstrom": [[4.136, 7.156, 6.454], [7.622, 10.289, 12.505], [7.654, 3.382, 11.272], [8.192, 3.64, 8.772], [0.783, 10.255, 6.106], [3.46, 0.611, 9.138], [5.888, 6.121, 8.672], [4.172, 7.838, 12.131], [10.328, 5.417, 8.05], [1.398, 2.364, 6.599], [1.23, 7.497, 6.025], [6.596, 9.224, 15.278], [7.799, 9.236, 11.223], [1.045, 3.868, 6.175], [2.66, 2.771, 10.182], [9.166, 0.664, 8.971], [3.33, 0.616, 7.53], [4.938, 7.411, 9.069], [4.162, 9.36, 12.567], [4.761, 0.127, 6.991], [3.519, 0.431, 14.232], [5.78, 7.78, 15.251], [5.347, 4.935, 7.65], [3.121, 0.839, 11.897], [4.253, 4.158, 8.559], [6.773, 9.647, 13.724], [7.31, 9.97, 7.207], [1.362, 6.506, 9.963], [9.16, 8.342, 10.953], [4.71, 5.647, 6.334], [8.813, 3.648, 10.228], [0.608, 2.029, 7.98], [0.932, 1.259, 5.47], [1.12, 0.645, 10.171], [3.703, 7.352, 8.012], [3.28, 5.066, 10.988], [5.804, 9.42, 7.275], [5.12, 3.116, 11.012], [9.706, 5.638, 12.046], [8.168, 1.87, 6.825], [0.003, 1.469, 9.376], [9.794, 10.191, 6.702], [9.15, 0.016, 13.064], [6.757, 1.123, 12.078], [2.634, 7.285, 12.254], [0.265, 6.257, 5.581], [1.03, 7.616, 7.654], [5.348, 8.243, 6.207], [2.071, 10.156, 7.124], [5.714, 8.797, 8.779], [7.937, 3.423, 7.198], [10.042, 2.631, 10.381], [8.584, 0.428, 7.449], [2.63, 1.166, 10.409], [3.899, 3.8, 10.152], [2.054, 6.062, 11.338], [6.418, 3.913, 7.022], [10.377, 4.962, 6.488], [2.784, 7.264, 5.597], [4.565, 7.496, 10.613], [10.389, 9.235, 11.497], [9.44, 5.088, 10.568], [8.998, 4.73, 13.165], [0.256, 6.779, 8.819], [6.391, 2.715, 11.977], [9.066, 7.116, 12.046], [2.973, 2.084, 6.901], [9.547, 7.702, 9.489], [0.846, 8.879, 5.254], [0.823, 5.627, 12.344], [8.918, 4.305, 6.244], [6.373, 4.225, 14.835], [3.598, 0.262, 23.682], [10.218, 7.26, 22.218], [6.084, 2.01, 21.918], [8.669, 5.578, 19.67], [6.082, 5.509, 21.925], [4.621, 5.16, 17.819], [5.898, 3.434, 16.127], [4.768, 3.679, 19.995], [7.374, 7.238, 19.712], [2.58, 6.033, 14.816], [0.833, 9.008, 21.926], [0.941, 9.086, 18.753], [0.831, 5.51, 21.931], [0.724, 7.125, 18.137], [9.997, 5.407, 18.15], [2.305, 2.011, 23.31], [5.733, 0.078, 18.29], [8.847, 3.759, 23.686], [8.808, 2.015, 21.722], [2.198, 3.887, 19.917], [9.867, 0.334, 20.061], [3.56, 2.017, 21.726], [4.594, 0.287, 20.076], [10.218, 3.76, 22.215], [3.275, 2.044, 19.629], [3.583, 10.024, 17.803], [0.693, 3.772, 18.552], [8.462, 1.87, 19.564], [6.083, 9.009, 21.923], [9.204, 10.147, 17.587], [9.91, 3.803, 20.154], [3.559, 9.008, 21.729], [3.596, 3.759, 23.684], [8.805, 5.509, 21.73], [2.304, 5.508, 23.315], [2.939, 9.281, 19.534], [7.477, 4.024, 19.247], [8.896, 9.058, 19.557], [2.304, 9.008, 23.313], [0.621, 0.514, 18.106], [8.847, 0.262, 23.676], [8.845, 7.26, 23.688], [7.553, 9.008, 23.311], [9.994, 7.235, 20.102], [10.221, 0.26, 22.209], [6.406, 3.758, 23.736], [3.555, 5.509, 21.728], [7.555, 2.011, 23.306], [3.595, 7.259, 23.683], [4.971, 0.26, 22.212], [6.408, 0.262, 23.736], [1.155, 3.758, 23.742], [3.485, 5.474, 19.496], [7.553, 5.508, 23.313], [6.976, 1.773, 18.211], [5.859, 3.469, 18.146], [1.158, 0.261, 23.736], [1.155, 7.262, 23.746], [6.405, 7.26, 23.738], [9.864, 2.205, 18.151], [4.991, 6.994, 20.058], [1.92, 2.197, 18.035], [4.967, 3.759, 22.211], [8.807, 9.006, 21.728], [8.091, 8.884, 15.841], [2.433, 7.21, 19.376], [0.833, 2.011, 21.923], [4.968, 7.258, 22.212], [5.264, 5.488, 14.874], [3.421, 4.857, 16.104], [7.397, 10.409, 19.664], [1.385, 0.382, 16.291], [8.914, 5.27, 14.435], [9.854, 6.13, 14.853], [1.135, 7.761, 16.364], [1.978, 0.498, 19.885], [9.152, 7.886, 17.752], [0.458, 9.034, 13.77], [1.002, 7.224, 14.531], [4.486, 1.914, 17.95], [3.042, 3.032, 15.677], [3.582, 0.056, 12.946], [5.826, 8.558, 18.504], [5.402, 6.817, 14.392], [6.063, 7.594, 19.395], [3.182, 1.044, 16.144], [6.224, 3.389, 13.455], [10.212, 9.63, 12.829], [7.812, 4.906, 15.158], [5.166, 6.983, 13.069], [2.034, 5.244, 17.681], [8.845, 8.974, 16.958], [5.862, 10.295, 16.234]]}, "structure_after_r2SCAN": {"cell_angstrom": [10.5, 10.5, 29.0], "elements": "Si Si O O Si O O Si O Si Si Si O O O O Si Si O O O O Si O O O O O Si O Si O O O O O Si O Si O Si O O O O O O O O O Si O Si Si Si Si O Si O O O O O Si Si O O O O O O Si O Hf O Hf O O O O O O O O O Hf O Hf Hf O O O O O O Hf Hf O Hf Hf O O O O O O Hf Hf O Hf Hf Hf O O Hf O Hf O O Hf O Hf O O Hf Hf O Hf O O O O O O Hf O O O O Hf O Hf O O B O O O O O Zr O O B O B B Zr O B O O O B O", "tags": "011000010001101000101101010110100101011010111000000101110001111011010101222121111121211212211212111121122221112122212222222212112221112211221111111111111111111111111", "positions_angstrom": [[4.136, 7.156, 6.454], [7.605, 10.251, 12.414], [7.647, 3.367, 11.237], [8.192, 3.64, 8.772], [0.783, 10.255, 6.106], [3.46, 0.611, 9.138], [5.888, 6.121, 8.672], [4.152, 7.8, 12.106], [10.328, 5.417, 8.05], [1.398, 2.364, 6.599], [1.23, 7.497, 6.025], [6.628, 9.083, 15.136], [7.798, 9.23, 11.117], [1.045, 3.868, 6.175], [2.641, 2.76, 10.167], [9.166, 0.664, 8.971], [3.33, 0.616, 7.53], [4.938, 7.411, 9.069], [4.173, 9.325, 12.498], [4.761, 0.127, 6.991], [3.565, 0.364, 14.182], [5.782, 7.667, 15.153], [5.347, 4.935, 7.65], [3.129, 0.82, 11.872], [4.253, 4.158, 8.559], [6.752, 9.549, 13.59], [7.31, 9.97, 7.207], [1.362, 6.51, 9.955], [9.15, 8.326, 10.903], [4.71, 5.647, 6.334], [8.82, 3.642, 10.219], [0.608, 2.029, 7.98], [0.932, 1.259, 5.47], [1.113, 0.629, 10.163], [3.703, 7.352, 8.012], [3.25, 5.04, 10.991], [5.804, 9.42, 7.275], [5.111, 3.09, 10.967], [9.674, 5.639, 12.018], [8.168, 1.87, 6.825], [0.004, 1.466, 9.373], [9.794, 10.191, 6.702], [9.124, -0.023, 12.996], [6.748, 1.088, 11.999], [2.602, 7.284, 12.233], [0.265, 6.257, 5.581], [1.03, 7.616, 7.654], [5.348, 8.243, 6.207], [2.071, 10.156, 7.124], [5.714, 8.797, 8.779], [7.937, 3.423, 7.198], [10.048, 2.626, 10.382], [8.584, 0.428, 7.449], [2.62, 1.157, 10.4], [3.881, 3.787, 10.139], [2.037, 6.049, 11.328], [6.418, 3.913, 7.022], [10.377, 4.962, 6.488], [2.784, 7.264, 5.597], [4.543, 7.457, 10.596], [10.392, 9.185, 11.46], [9.441, 5.085, 10.54], [8.968, 4.715, 13.115], [0.256, 6.779, 8.819], [6.387, 2.68, 11.914], [9.025, 7.11, 12.006], [2.973, 2.084, 6.901], [9.53, 7.685, 9.448], [0.846, 8.879, 5.254], [0.792, 5.635, 12.325], [8.918, 4.305, 6.244], [6.39, 4.134, 14.778], [3.553, 0.021, 23.509], [10.173, 7.018, 22.046], [6.039, 1.769, 21.746], [8.638, 5.342, 19.499], [6.037, 5.268, 21.753], [4.588, 4.951, 17.689], [5.93, 3.271, 16.018], [4.715, 3.446, 19.845], [7.333, 6.99, 19.499], [2.58, 5.906, 14.668], [0.788, 8.767, 21.753], [0.896, 8.854, 18.611], [0.785, 5.269, 21.759], [0.695, 6.894, 17.98], [9.968, 5.168, 17.982], [2.26, 1.77, 23.138], [5.708, -0.148, 18.143], [8.802, 3.518, 23.514], [8.762, 1.774, 21.55], [2.148, 3.65, 19.746], [9.825, 0.098, 19.892], [3.515, 1.776, 21.554], [4.55, 0.056, 19.915], [10.173, 3.519, 22.043], [3.235, 1.81, 19.473], [3.545, 9.817, 17.648], [0.661, 3.54, 18.376], [8.446, 1.635, 19.407], [6.038, 8.768, 21.75], [9.183, 9.926, 17.412], [9.874, 3.562, 19.974], [3.514, 8.767, 21.557], [3.551, 3.518, 23.512], [8.76, 5.268, 21.557], [2.259, 5.267, 23.142], [2.897, 9.058, 19.37], [7.429, 3.817, 19.106], [8.867, 8.816, 19.382], [2.259, 8.767, 23.141], [0.584, 0.276, 17.932], [8.802, 0.021, 23.504], [8.8, 7.018, 23.516], [7.508, 8.767, 23.138], [9.954, 6.993, 19.924], [10.176, 0.019, 22.037], [6.36, 3.517, 23.563], [3.51, 5.268, 21.556], [7.51, 1.77, 23.134], [3.55, 7.018, 23.511], [4.926, 0.019, 22.039], [6.363, 0.02, 23.564], [1.11, 3.517, 23.57], [3.442, 5.251, 19.348], [7.508, 5.267, 23.141], [6.935, 1.561, 18.101], [5.823, 3.253, 18.026], [1.113, 0.02, 23.564], [1.11, 7.021, 23.573], [6.36, 7.019, 23.566], [9.841, 1.974, 17.995], [4.954, 6.758, 19.888], [1.906, 1.962, 17.849], [4.922, 3.518, 22.038], [8.762, 8.765, 21.555], [8.131, 8.687, 15.625], [2.39, 6.982, 19.232], [0.788, 1.77, 21.75], [4.923, 7.016, 22.04], [5.267, 5.377, 14.809], [3.39, 4.726, 15.971], [7.375, 10.154, 19.482], [1.346, 0.177, 16.122], [8.913, 5.217, 14.401], [9.876, 6.055, 14.818], [1.209, 7.607, 16.26], [1.932, 0.276, 19.722], [9.144, 7.657, 17.552], [0.401, 8.971, 13.745], [1.023, 7.141, 14.422], [4.458, 1.7, 17.795], [3.008, 2.92, 15.552], [3.598, 0.017, 12.896], [5.763, 8.332, 18.342], [5.383, 6.701, 14.32], [6.023, 7.354, 19.211], [3.115, 0.933, 16.07], [6.227, 3.33, 13.389], [10.186, 9.578, 12.79], [7.815, 4.838, 15.123], [5.112, 6.877, 13.007], [1.998, 5.04, 17.529], [8.851, 8.754, 16.768], [5.934, 10.134, 16.122]]}, "run_times": ["melt and quench of 2 cells with the learned potential PET-MAD, 64 runs (165 atoms): 2,003 to 8,393 s each on 4 vCPUs (AMD EPYC, Intel Xeon).", "r²SCAN relaxation, 128 runs (165 atoms): 113 to 844 s each on 16 vCPUs (AMD EPYC, Intel Xeon).", "HSE06 single point, 4 runs (165 atoms): 447 to 680 s each on 16 vCPUs (AMD EPYC, Intel Xeon)."]}